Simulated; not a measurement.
{"pair": "S–Xe", "atomic_numbers": [16, 54], "series": ["Short-range repulsion between S and another atom", "Short-range repulsion between Xe and another atom"], "about": "The energy of two neutral atoms as they're pushed together, over that of the separate atoms in the same method. It sets how an ion scatters and slows in plasma etching, sputtering and implantation. Each value is that of the lowest electronic state found with the nuclei at rest. A real collision can be too fast to stay in that state, and can eject electrons, and in a solid the neighbours change the last few eV.", "method": "All-electron calculations in PySCF, spin-unrestricted, with scalar relativity (spin-free X2C), Gaussian nuclei, density fitting and no spin–orbit coupling. The basis is Dyall's uncontracted all-electron triple-zeta one, to which we added even-tempered diffuse functions, and d and f functions in its gaps. It has no counterpoise correction. Of the functionals, r²SCAN is the main one, and only ωB97M-V has a term for dispersion.", "search": "At each distance r²SCAN searched the spins and the numbers of filled σ, π, δ and φ orbitals, in the like double-zeta basis, with real orbitals and the symmetry C2v. It moved one electron at a time, tried the neighbouring distances' configurations and orbitals, and tried opposite spins on the two atoms. The other methods ranked up to twelve of its configurations within 2 eV of its lowest, in that basis. Its own lowest few and each of theirs were then run in the triple-zeta basis, where each method gives its lowest. They all start from r²SCAN's orbitals, so they can miss a state that it puts higher or lacks, as where Hartree–Fock would part the two spins further, or slide into another of the same symmetry. No solution's stability was tested, so one may be a saddle point, and too high. For each free atom, up to eight within 2 eV were run in every method. A d-block atom was also run from every high-spin filling of its s and d orbitals, and of their hybrids. Under about 100 eV, Hartree–Fock then made a like search of its own for the pair, and gives the lower of its two results. MP2 and CCSD(T) weren't run on that search's states.", "correlated_methods": "CCSD(T) is unrestricted MP2 in the triple-zeta basis, plus the difference between CCSD(T) and MP2 in the double-zeta one, without its highest empty orbitals. For the pair it's the lowest over the configurations that are lowest in r²SCAN, ωB97M-V or MP2. A run with an amplitude over 0.6 has broken down, and isn't counted, for the pair or for an atom. CCSD(T) also needs the same Hartree–Fock determinant in both bases. So under 100 eV it isn't given where a jump in the difference between their MP2 correlation energies suggests otherwise, as at about 0.2% of points. MP2 and CCSD(T) correlate the outer 24 of the 70 electrons, and are given only at distances where a gap still lies between those and the rest. In MP2 tests of four heavy pairs that freeze shallow shells, that raised the repulsion by up to 4% at 20 to 110 eV, and by up to 16% at a few eV.", "formulas": "ZBL, Kr–C and Molière aren't calculations of this pair. They're the general screened Coulomb formulas that simulators of sputtering and implantation use, with the last two on Firsov's screening length, as in SDTrimSP's manual (Mutzke et al., report IPP 2019-02).", "numerical_checks": "A sample of 89 pairs was searched again, about twice as widely. Atoms with open d shells are the hardest to search, and there is one such atom in 39 of those pairs, and two in 14. Of the sample's 1845 distances, the second search was over 0.05 eV lower at 5 (at worst by 0.08 eV, for Mg–La at 2.2 Å, or 4% of its energy of 2.11 eV), and the first at 4 (at worst by 0.12 eV, for Br–Zr at 2 Å, or 7.1% of its energy of -1.67 eV). At 24 test geometries of 12 pairs, a much finer grid, exact integrals on the same density, and dropping fewer nearly dependent functions each moved r²SCAN's repulsion by at most 0.004 eV, and at most 0.7%.", "lab_check": "This sort of pair hasn't been checked against measurements, which we have only for pairs of noble gases. Pairs of noble gases missed our check against 26 curves of 14 pairs, which were fitted to the scattering of fast beams between 1954 and 1974, and mostly come from one review (Leonas, Sov. Phys. Usp. 15, 266 (1973)). At the middles of those curves, from 0.4 to 78 eV, r²SCAN's closest approach is off by a mean 5.4% (the mark was 5%, the signed mean is +3.7% and the worst 13%), CCSD(T)'s by 5.4% and the ZBL formula's by 9.7%. In its changes between pairs, of a mean 0.61 Å, r²SCAN is off by 21% (the mark was a third), with the right sign in 219 of the 222 over 0.1 Å.", "free_atoms_in_r²SCAN": {"S": {"spin": 2, "highest_filled_level_eV": -6.39}, "Xe": {"spin": 0, "highest_filled_level_eV": -8.59}}, "energies_eV": [{"distance_Å": 0.25, "r²SCAN": 9001.3, "LDA": 8978.4, "PBE0": 8997.4, "ωB97M-V": 9002.4, "Hartree–Fock": 9018.4, "ZBL": 9083.1, "Kr–C": 8826.9, "Molière": 8839.4}, {"distance_Å": 0.3, "r²SCAN": 6001.2, "LDA": 5981.5, "PBE0": 5998.4, "ωB97M-V": 6003.0, "Hartree–Fock": 6017.4, "ZBL": 5893.7, "Kr–C": 5757.5, "Molière": 5972.5}, {"distance_Å": 0.35, "r²SCAN": 4066.5, "LDA": 4050.3, "PBE0": 4064.2, "ωB97M-V": 4068.1, "Hartree–Fock": 4081.1, "ZBL": 3991.4, "Kr–C": 3910.9, "Molière": 4223.1}, {"distance_Å": 0.4, "r²SCAN": 2853.5, "LDA": 2839.3, "PBE0": 2851.9, "ωB97M-V": 2855.1, "Hartree–Fock": 2867.8, "MP2": 2861.9, "CCSD(T)": 2862.8, "ZBL": 2795.0, "Kr–C": 2740.2, "Molière": 3083.1}, {"distance_Å": 0.45, "r²SCAN": 2075.7, "LDA": 2063.0, "PBE0": 2074.6, "ωB97M-V": 2077.5, "Hartree–Fock": 2090.3, "MP2": 2084.2, "CCSD(T)": 2085.1, "ZBL": 2010.6, "Kr–C": 1968.3, "Molière": 2303.2}, {"distance_Å": 0.5, "r²SCAN": 1559.7, "LDA": 1548.2, "PBE0": 1559.0, "ωB97M-V": 1561.5, "Hartree–Fock": 1574.3, "MP2": 1568.1, "CCSD(T)": 1569.0, "ZBL": 1478.5, "Kr–C": 1443.3, "Molière": 1750.2}, {"distance_Å": 0.6, "r²SCAN": 929.5, "LDA": 920.4, "PBE0": 928.7, "ωB97M-V": 930.6, "Hartree–Fock": 939.9, "MP2": 935.7, "CCSD(T)": 936.3, "ZBL": 842.0, "Kr–C": 815.7, "Molière": 1047.5}, {"distance_Å": 0.7, "r²SCAN": 562.1, "LDA": 555.5, "PBE0": 561.7, "ωB97M-V": 563.2, "Hartree–Fock": 570.2, "MP2": 566.4, "CCSD(T)": 566.9, "ZBL": 505.2, "Kr–C": 485.6, "Molière": 647.9}, {"distance_Å": 0.8, "r²SCAN": 357.5, "LDA": 352.6, "PBE0": 357.4, "ωB97M-V": 358.6, "Hartree–Fock": 363.8, "MP2": 360.3, "CCSD(T)": 360.9, "ZBL": 315.1, "Kr–C": 300.5, "Molière": 409.9}, {"distance_Å": 0.9, "r²SCAN": 240.2, "LDA": 236.4, "PBE0": 240.1, "ωB97M-V": 241.2, "Hartree–Fock": 245.4, "MP2": 242.1, "CCSD(T)": 242.6, "ZBL": 202.5, "Kr–C": 191.6, "Molière": 263.5}, {"distance_Å": 1.0, "r²SCAN": 165.3, "LDA": 161.7, "PBE0": 164.9, "ωB97M-V": 165.6, "Hartree–Fock": 169.8, "MP2": 165.8, "CCSD(T)": 166.3, "ZBL": 133.4, "Kr–C": 124.9, "Molière": 171.6}, {"distance_Å": 1.1, "r²SCAN": 114.1, "LDA": 111.0, "PBE0": 113.7, "ωB97M-V": 114.3, "Hartree–Fock": 118.2, "MP2": 114.4, "CCSD(T)": 115.0, "ZBL": 89.71, "Kr–C": 82.79, "Molière": 112.9}, {"distance_Å": 1.2, "r²SCAN": 78.17, "LDA": 75.47, "PBE0": 77.85, "ωB97M-V": 78.33, "Hartree–Fock": 81.89, "MP2": 78.39, "CCSD(T)": 78.95, "ZBL": 61.46, "Kr–C": 55.63, "Molière": 74.9}, {"distance_Å": 1.3, "r²SCAN": 52.75, "LDA": 50.43, "PBE0": 52.47, "ωB97M-V": 52.86, "Hartree–Fock": 56.03, "MP2": 52.9, "CCSD(T)": 53.4, "ZBL": 42.81, "Kr–C": 37.77, "Molière": 50.04}, {"distance_Å": 1.4, "r²SCAN": 35.03, "LDA": 33.05, "PBE0": 34.79, "ωB97M-V": 35.11, "Hartree–Fock": 37.93, "MP2": 35.14, "CCSD(T)": 35.59, "ZBL": 30.28, "Kr–C": 25.86, "Molière": 33.63}, {"distance_Å": 1.5, "r²SCAN": 22.91, "LDA": 21.23, "PBE0": 22.73, "ωB97M-V": 22.98, "Hartree–Fock": 25.5, "MP2": 23.02, "CCSD(T)": 23.42, "ZBL": 21.72, "Kr–C": 17.82, "Molière": 22.71}, {"distance_Å": 1.6, "r²SCAN": 14.77, "LDA": 13.3, "PBE0": 14.62, "ωB97M-V": 14.82, "Hartree–Fock": 17.12, "MP2": 14.88, "CCSD(T)": 15.23, "ZBL": 15.78, "Kr–C": 12.35, "Molière": 15.41}, {"distance_Å": 1.8, "r²SCAN": 5.836, "LDA": 4.65, "PBE0": 5.733, "ωB97M-V": 5.854, "Hartree–Fock": 7.869, "MP2": 5.95, "CCSD(T)": 6.224, "ZBL": 8.619, "Kr–C": 6.014, "Molière": 7.174}, {"distance_Å": 2.0, "r²SCAN": 2.171, "LDA": 1.134, "PBE0": 2.098, "ωB97M-V": 2.148, "Hartree–Fock": 4.01, "MP2": 2.282, "CCSD(T)": 2.484, "ZBL": 4.897, "Kr–C": 2.969, "Molière": 3.382}, {"distance_Å": 2.2, "r²SCAN": 0.873, "LDA": -0.078, "PBE0": 0.819, "ωB97M-V": 0.796, "Hartree–Fock": 2.548, "MP2": 0.982, "CCSD(T)": 1.101, "ZBL": 2.872, "Kr–C": 1.481, "Molière": 1.61}, {"distance_Å": 2.4, "r²SCAN": 0.594, "LDA": -0.29, "PBE0": 0.551, "ωB97M-V": 0.458, "Hartree–Fock": 2.088, "MP2": 0.709, "CCSD(T)": 0.734, "ZBL": 1.727, "Kr–C": 0.745, "Molière": 0.773}, {"distance_Å": 2.6, "r²SCAN": 0.58, "LDA": -0.104, "PBE0": 0.61, "ωB97M-V": 0.523, "Hartree–Fock": 1.395, "MP2": 0.801, "CCSD(T)": 0.765, "ZBL": 1.059, "Kr–C": 0.378, "Molière": 0.374}, {"distance_Å": 2.8, "r²SCAN": 0.241, "LDA": -0.142, "PBE0": 0.27, "ωB97M-V": 0.331, "Hartree–Fock": 0.816, "MP2": 0.4, "CCSD(T)": 0.437, "ZBL": 0.659, "Kr–C": 0.193, "Molière": 0.182}, {"distance_Å": 3.0, "r²SCAN": 0.08, "LDA": -0.214, "PBE0": 0.108, "ωB97M-V": 0.132, "Hartree–Fock": 0.472, "MP2": 0.186, "CCSD(T)": 0.212, "ZBL": 0.415, "Kr–C": 0.099, "Molière": 0.089}, {"distance_Å": 3.25, "r²SCAN": -0.003, "LDA": -0.203, "PBE0": 0.024, "ωB97M-V": 0.018, "Hartree–Fock": 0.234, "MP2": 0.055, "CCSD(T)": 0.072, "ZBL": 0.236, "Kr–C": 0.043, "Molière": 0.037}], "closest_approach": {"about": "The turning point of a head-on collision with that energy in the centre-of-mass frame, by interpolating each method's energies.", "values": [{"energy_eV": 1, "distance_Å": {"r²SCAN": 2.159, "LDA": 2.014, "PBE0": 2.145, "ωB97M-V": 2.146, "Hartree–Fock": 2.727, "MP2": 2.193, "CCSD(T)": 2.234, "ZBL": 2.624, "Kr–C": 2.314, "Molière": 2.33}, "formulas'_errors_in_%_of_r²SCAN's_distance": {"ZBL": 21.5, "Kr–C": 7.2, "Molière": 7.9}, "of_the_methods_but_Hartree–Fock": {"spread_in_%_of_r²SCAN's_distance": 10.2, "against_ZBL": "all stop the atoms closer together"}}, {"energy_eV": 3, "distance_Å": {"r²SCAN": 1.934, "LDA": 1.871, "PBE0": 1.928, "ωB97M-V": 1.934, "Hartree–Fock": 2.113, "MP2": 1.941, "CCSD(T)": 1.957, "ZBL": 2.183, "Kr–C": 1.997, "Molière": 2.032}, "formulas'_errors_in_%_of_r²SCAN's_distance": {"ZBL": 12.9, "Kr–C": 3.3, "Molière": 5.1}, "of_the_methods_but_Hartree–Fock": {"spread_in_%_of_r²SCAN's_distance": 4.5, "against_ZBL": "all stop the atoms closer together"}}, {"energy_eV": 10, "distance_Å": {"r²SCAN": 1.685, "LDA": 1.657, "PBE0": 1.682, "ωB97M-V": 1.686, "Hartree–Fock": 1.736, "MP2": 1.688, "CCSD(T)": 1.695, "ZBL": 1.75, "Kr–C": 1.658, "Molière": 1.713}, "formulas'_errors_in_%_of_r²SCAN's_distance": {"ZBL": 3.8, "Kr–C": -1.6, "Molière": 1.6}, "of_the_methods_but_Hartree–Fock": {"spread_in_%_of_r²SCAN's_distance": 2.2, "against_ZBL": "all stop the atoms closer together"}}, {"energy_eV": 30, "distance_Å": {"r²SCAN": 1.437, "LDA": 1.422, "PBE0": 1.435, "ωB97M-V": 1.438, "Hartree–Fock": 1.459, "MP2": 1.438, "CCSD(T)": 1.441, "ZBL": 1.403, "Kr–C": 1.361, "Molière": 1.429}, "formulas'_errors_in_%_of_r²SCAN's_distance": {"ZBL": -2.4, "Kr–C": -5.3, "Molière": -0.6}, "of_the_methods_but_Hartree–Fock": {"spread_in_%_of_r²SCAN's_distance": 1.3, "against_ZBL": "all stop the atoms farther apart"}}, {"energy_eV": 100, "distance_Å": {"r²SCAN": 1.135, "LDA": 1.127, "PBE0": 1.134, "ωB97M-V": 1.136, "Hartree–Fock": 1.146, "MP2": 1.136, "CCSD(T)": 1.137, "ZBL": 1.072, "Kr–C": 1.054, "Molière": 1.129}, "formulas'_errors_in_%_of_r²SCAN's_distance": {"ZBL": -5.6, "Kr–C": -7.2, "Molière": -0.5}, "of_the_methods_but_Hartree–Fock": {"spread_in_%_of_r²SCAN's_distance": 0.9, "against_ZBL": "all stop the atoms farther apart"}}, {"energy_eV": 300, "distance_Å": {"r²SCAN": 0.843, "LDA": 0.839, "PBE0": 0.843, "ωB97M-V": 0.844, "Hartree–Fock": 0.848, "MP2": 0.845, "CCSD(T)": 0.845, "ZBL": 0.811, "Kr–C": 0.8, "Molière": 0.87}, "formulas'_errors_in_%_of_r²SCAN's_distance": {"ZBL": -3.8, "Kr–C": -5.0, "Molière": 3.3}, "of_the_methods_but_Hartree–Fock": {"spread_in_%_of_r²SCAN's_distance": 0.7, "against_ZBL": "all stop the atoms farther apart"}}, {"energy_eV": 1000, "distance_Å": {"r²SCAN": 0.586, "LDA": 0.584, "PBE0": 0.585, "ωB97M-V": 0.586, "Hartree–Fock": 0.588, "MP2": 0.587, "CCSD(T)": 0.587, "ZBL": 0.568, "Kr–C": 0.563, "Molière": 0.609}, "formulas'_errors_in_%_of_r²SCAN's_distance": {"ZBL": -2.9, "Kr–C": -3.8, "Molière": 4.1}, "of_the_methods_but_Hartree–Fock": {"spread_in_%_of_r²SCAN's_distance": 0.6, "against_ZBL": "all stop the atoms farther apart"}}, {"energy_eV": 3000, "distance_Å": {"r²SCAN": 0.3926, "LDA": 0.3919, "PBE0": 0.3925, "ωB97M-V": 0.3927, "Hartree–Fock": 0.3933, "ZBL": 0.3897, "Kr–C": 0.3869, "Molière": 0.4045}, "formulas'_errors_in_%_of_r²SCAN's_distance": {"ZBL": -0.7, "Kr–C": -1.4, "Molière": 3.0}, "of_the_methods_but_Hartree–Fock": {"spread_in_%_of_r²SCAN's_distance": 0.2, "against_ZBL": "all stop the atoms farther apart"}}]}, "momentum_transfer_cross_section": {"about": "The classical scattering integral of 1 − cos θ over the impact area, at that energy in the centre-of-mass frame, by our own quadrature. A calculated curve counts only where it's positive, so the pair's attraction is left out. The nuclear stopping is the energy that the moving atom loses to one at rest, integrated over the impact area, and so is that area times half its loss in a head-on collision. It's for the elements' mean masses, and leaves out electronic stopping.", "values": [{"energy_eV": 100, "area_Å²": {"r²SCAN": 4.74, "LDA": 4.69, "PBE0": 4.73, "ωB97M-V": 4.75, "Hartree–Fock": 4.81, "MP2": 4.74, "CCSD(T)": 4.76, "ZBL": 4.26, "Kr–C": 4.09, "Molière": 4.64}, "formulas'_errors_in_%_of_r²SCAN's_area": {"ZBL": -10.2, "Kr–C": -13.7, "Molière": -2.2}, "nuclear_stopping": {"S on Xe": {"energy_in_the_laboratory_eV": 124, "eV_Å²": {"r²SCAN": 186.0, "ZBL": 167.0}}, "Xe on S": {"energy_in_the_laboratory_eV": 510, "eV_Å²": {"r²SCAN": 762.0, "ZBL": 684.0}}}}, {"energy_eV": 300, "area_Å²": {"r²SCAN": 2.8, "LDA": 2.77, "PBE0": 2.79, "ωB97M-V": 2.8, "Hartree–Fock": 2.83, "MP2": 2.8, "CCSD(T)": 2.81, "ZBL": 2.51, "Kr–C": 2.44, "Molière": 2.86}, "formulas'_errors_in_%_of_r²SCAN's_area": {"ZBL": -10.3, "Kr–C": -12.7, "Molière": 2.3}, "nuclear_stopping": {"S on Xe": {"energy_in_the_laboratory_eV": 373, "eV_Å²": {"r²SCAN": 329.0, "ZBL": 295.0}}, "Xe on S": {"energy_in_the_laboratory_eV": 1529, "eV_Å²": {"r²SCAN": 1350.0, "ZBL": 1210.0}}}}, {"energy_eV": 1000, "area_Å²": {"r²SCAN": 1.38, "LDA": 1.37, "PBE0": 1.38, "ωB97M-V": 1.38, "Hartree–Fock": 1.39, "MP2": 1.38, "CCSD(T)": 1.38, "ZBL": 1.28, "Kr–C": 1.26, "Molière": 1.49}, "formulas'_errors_in_%_of_r²SCAN's_area": {"ZBL": -6.7, "Kr–C": -8.5, "Molière": 8.4}, "nuclear_stopping": {"S on Xe": {"energy_in_the_laboratory_eV": 1244, "eV_Å²": {"r²SCAN": 540.0, "ZBL": 504.0}}, "Xe on S": {"energy_in_the_laboratory_eV": 5095, "eV_Å²": {"r²SCAN": 2210.0, "ZBL": 2070.0}}}}, {"energy_eV": 3000, "area_Å²": {"r²SCAN": 0.655, "LDA": 0.652, "PBE0": 0.654, "ωB97M-V": 0.655, "Hartree–Fock": 0.658, "ZBL": 0.634, "Kr–C": 0.624, "Molière": 0.71}, "formulas'_errors_in_%_of_r²SCAN's_area": {"ZBL": -3.2, "Kr–C": -4.7, "Molière": 8.5}, "nuclear_stopping": {"S on Xe": {"energy_in_the_laboratory_eV": 3733, "eV_Å²": {"r²SCAN": 771.0, "ZBL": 746.0}}, "Xe on S": {"energy_in_the_laboratory_eV": 15286, "eV_Å²": {"r²SCAN": 3160.0, "ZBL": 3060.0}}}}]}, "electronic_states": {"about": "In r²SCAN. The screening is the energy as a share of the bare nuclei's repulsion. The spin is the excess of electrons with one spin over those with the other, or 2S. Where S² is well over S(S + 1), the determinant mixes several spin states, and its spin needn't be the true ground state's. Other methods' spins are given where their lowest configuration's differs. A dipole is positive if the second atom's end is. The next configuration's energy is over the lowest's, and is given only where one that was run lies within 1 eV. It has to differ in its numbers of σ, π, δ or φ electrons, or of doubly filled orbitals.", "values": [{"distance_Å": 0.25, "screening": 0.181, "electrons": "28 σ, 28 π, 12 δ, 2 φ", "spin": 2, "S²": 2.03, "highest_filled_level_eV": -1.96, "dipole_D": 4.75, "next_configuration_eV": 0.34, "starts_tried": 25}, {"distance_Å": 0.3, "screening": 0.145, "electrons": "27 σ, 31 π, 12 δ", "spin": 2, "S²": 2.87, "highest_filled_level_eV": -3.66, "dipole_D": 0.59, "next_configuration_eV": 0.96, "starts_tried": 22}, {"distance_Å": 0.35, "screening": 0.114, "electrons": "28 σ, 30 π, 12 δ", "spin": 2, "S²": 2.01, "highest_filled_level_eV": -2.71, "dipole_D": -3.85, "next_configuration_eV": 0.48, "starts_tried": 17}, {"distance_Å": 0.4, "screening": 0.0917, "electrons": "28 σ, 30 π, 12 δ", "spin": 2, "S²": 2.01, "highest_filled_level_eV": -2.94, "dipole_D": -3.76, "starts_tried": 14}, {"distance_Å": 0.45, "screening": 0.0751, "electrons": "28 σ, 30 π, 12 δ", "spin": 2, "S²": 2.01, "highest_filled_level_eV": -3.05, "dipole_D": -3.51, "starts_tried": 21}, {"distance_Å": 0.5, "screening": 0.0627, "electrons": "28 σ, 30 π, 12 δ", "spin": 2, "S²": 2.02, "highest_filled_level_eV": -3.11, "dipole_D": -2.93, "next_configuration_eV": 0.47, "starts_tried": 27}, {"distance_Å": 0.6, "screening": 0.0448, "electrons": "30 σ, 29 π, 11 δ", "spin": 2, "S²": 2.01, "highest_filled_level_eV": -2.61, "dipole_D": 1.06, "spin_in_other_methods": {"PBE0": 4, "Hartree–Fock": 4, "MP2": 4, "CCSD(T)": 4}, "next_configuration_eV": 0.0, "starts_tried": 19}, {"distance_Å": 0.7, "screening": 0.0316, "electrons": "30 σ, 30 π, 10 δ", "spin": 4, "S²": 6.01, "highest_filled_level_eV": -4.01, "dipole_D": 1.38, "starts_tried": 19}, {"distance_Å": 0.8, "screening": 0.023, "electrons": "30 σ, 30 π, 10 δ", "spin": 4, "S²": 6.01, "highest_filled_level_eV": -4.17, "dipole_D": 2.52, "starts_tried": 17}, {"distance_Å": 0.9, "screening": 0.0174, "electrons": "30 σ, 30 π, 10 δ", "spin": 4, "S²": 6.01, "highest_filled_level_eV": -3.32, "dipole_D": 2.72, "next_configuration_eV": 0.59, "starts_tried": 20}, {"distance_Å": 1.0, "screening": 0.0133, "electrons": "30 σ, 32 π, 8 δ", "spin": 0, "S²": 0.0, "highest_filled_level_eV": -4.3, "dipole_D": 0.54, "starts_tried": 10}, {"distance_Å": 1.1, "screening": 0.0101, "electrons": "30 σ, 32 π, 8 δ", "spin": 0, "S²": 0.0, "highest_filled_level_eV": -4.4, "dipole_D": 0.15, "starts_tried": 9}, {"distance_Å": 1.2, "screening": 0.00754, "electrons": "30 σ, 32 π, 8 δ", "spin": 0, "S²": 0.0, "highest_filled_level_eV": -4.5, "dipole_D": 0.14, "starts_tried": 5}, {"distance_Å": 1.3, "screening": 0.00551, "electrons": "30 σ, 32 π, 8 δ", "spin": 0, "S²": 0.0, "highest_filled_level_eV": -4.63, "dipole_D": 0.42, "starts_tried": 5}, {"distance_Å": 1.4, "screening": 0.00394, "electrons": "30 σ, 32 π, 8 δ", "spin": 0, "S²": 0.0, "highest_filled_level_eV": -4.79, "dipole_D": 0.86, "starts_tried": 5}, {"distance_Å": 1.5, "screening": 0.00276, "electrons": "30 σ, 32 π, 8 δ", "spin": 0, "S²": 0.0, "highest_filled_level_eV": -4.95, "dipole_D": 1.35, "starts_tried": 5}, {"distance_Å": 1.6, "screening": 0.0019, "electrons": "30 σ, 32 π, 8 δ", "spin": 0, "S²": 0.0, "highest_filled_level_eV": -5.11, "dipole_D": 1.85, "starts_tried": 5}, {"distance_Å": 1.8, "screening": 0.000844, "electrons": "30 σ, 32 π, 8 δ", "spin": 0, "S²": 0.0, "highest_filled_level_eV": -5.35, "dipole_D": 2.71, "starts_tried": 5}, {"distance_Å": 2.0, "screening": 0.000349, "electrons": "30 σ, 32 π, 8 δ", "spin": 0, "S²": 0.0, "highest_filled_level_eV": -5.48, "dipole_D": 3.35, "starts_tried": 7}, {"distance_Å": 2.2, "screening": 0.000154, "electrons": "30 σ, 32 π, 8 δ", "spin": 0, "S²": 0.0, "highest_filled_level_eV": -5.56, "dipole_D": 3.71, "starts_tried": 7}, {"distance_Å": 2.4, "screening": 0.000115, "electrons": "30 σ, 32 π, 8 δ", "spin": 0, "S²": 0.0, "highest_filled_level_eV": -5.63, "dipole_D": 3.82, "next_configuration_eV": 0.67, "starts_tried": 7}, {"distance_Å": 2.6, "screening": 0.000121, "electrons": "31 σ, 31 π, 8 δ", "spin": 2, "S²": 2.01, "highest_filled_level_eV": -5.82, "dipole_D": 1.82, "spin_in_other_methods": {"LDA": 0, "ωB97M-V": 0, "CCSD(T)": 0}, "next_configuration_eV": 0.14, "starts_tried": 10}, {"distance_Å": 2.8, "screening": 5.43e-05, "electrons": "31 σ, 31 π, 8 δ", "spin": 2, "S²": 2.01, "highest_filled_level_eV": -5.92, "dipole_D": 1.54, "next_configuration_eV": 0.73, "starts_tried": 11}, {"distance_Å": 3.0, "screening": 1.92e-05, "electrons": "31 σ, 31 π, 8 δ", "spin": 2, "S²": 2.01, "highest_filled_level_eV": -6.04, "dipole_D": 1.21, "next_configuration_eV": 0.58, "starts_tried": 11}, {"distance_Å": 3.25, "screening": -7.96e-07, "electrons": "31 σ, 31 π, 8 δ", "spin": 2, "S²": 2.01, "highest_filled_level_eV": -6.16, "dipole_D": 0.83, "next_configuration_eV": 0.31, "starts_tried": 12}]}, "convergence_with_the_basis": [{"distance_Å": 0.4, "r²SCAN_eV": {"double_zeta": 2883.9, "triple_zeta": 2853.5, "quadruple_zeta": 2847.1}, "triple_over_quadruple_in_%": 0.2}, {"distance_Å": 0.8, "r²SCAN_eV": {"double_zeta": 363.1, "triple_zeta": 357.5, "quadruple_zeta": 356.8}, "triple_over_quadruple_in_%": 0.2}, {"distance_Å": 1.4, "r²SCAN_eV": {"double_zeta": 35.54, "triple_zeta": 35.03, "quadruple_zeta": 34.94}, "triple_over_quadruple_in_%": 0.3}, {"distance_Å": 2.0, "r²SCAN_eV": {"double_zeta": 2.228, "triple_zeta": 2.171, "quadruple_zeta": 2.134}, "triple_over_quadruple_in_%": 1.7}], "against_VASP": {"about": "How close VASP's PAW files can come. These are other runs than those above: r²SCAN without spin and with Fermi smearing of 0.3 eV, for the pair and its atoms, so that both codes treat spin and occupations alike. The values are free energies. VASP had its PBE-made files, a cubic box of 11 Å and the stated cutoff. Its error is against PySCF with all electrons, and includes those of its frozen cores, its overlapping spheres, its cutoff and its box, and that of PySCF's basis. The box's reached 3.5% in tests with Cs, at 3 eV. VASP's error is given as a percentage only where the all-electron repulsion is over 3 eV. A null is a run that didn't converge or finish, as VASP's may not where its spheres overlap far.", "values": [{"distance_Å": 0.9, "all_electrons_eV": 240.1, "VASP_eV": {"S and Xe at 400 eV": 236.6, "S_h and Xe_sv_GW at 900 eV": 205.9}, "error_in_%": {"S and Xe at 400 eV": -1.5, "S_h and Xe_sv_GW at 900 eV": -14.3}}, {"distance_Å": 1.0, "all_electrons_eV": 164.8, "VASP_eV": {"S and Xe at 400 eV": 170.6, "S_h and Xe_sv_GW at 900 eV": 152.5}, "error_in_%": {"S and Xe at 400 eV": 3.5, "S_h and Xe_sv_GW at 900 eV": -7.4}}, {"distance_Å": 1.1, "all_electrons_eV": 113.7, "VASP_eV": {"S and Xe at 400 eV": 120.7, "S_h and Xe_sv_GW at 900 eV": 110.7}, "error_in_%": {"S and Xe at 400 eV": 6.2, "S_h and Xe_sv_GW at 900 eV": -2.7}}, {"distance_Å": 1.2, "all_electrons_eV": 77.78, "VASP_eV": {"S and Xe at 400 eV": 83.56, "S_h and Xe_sv_GW at 900 eV": 77.2}, "error_in_%": {"S and Xe at 400 eV": 7.4, "S_h and Xe_sv_GW at 900 eV": -0.7}}, {"distance_Å": 1.3, "all_electrons_eV": 52.37, "VASP_eV": {"S and Xe at 400 eV": 56.69, "S_h and Xe_sv_GW at 900 eV": 52.13}, "error_in_%": {"S and Xe at 400 eV": 8.3, "S_h and Xe_sv_GW at 900 eV": -0.4}}, {"distance_Å": 1.4, "all_electrons_eV": 34.64, "VASP_eV": {"S and Xe at 400 eV": 37.77, "S_h and Xe_sv_GW at 900 eV": 34.43}, "error_in_%": {"S and Xe at 400 eV": 9.0, "S_h and Xe_sv_GW at 900 eV": -0.6}}, {"distance_Å": 1.5, "all_electrons_eV": 22.53, "VASP_eV": {"S and Xe at 400 eV": 24.74, "S_h and Xe_sv_GW at 900 eV": 22.34}, "error_in_%": {"S and Xe at 400 eV": 9.8, "S_h and Xe_sv_GW at 900 eV": -0.8}}, {"distance_Å": 1.6, "all_electrons_eV": 14.38, "VASP_eV": {"S and Xe at 400 eV": 15.93, "S_h and Xe_sv_GW at 900 eV": 14.22}, "error_in_%": {"S and Xe at 400 eV": 10.8, "S_h and Xe_sv_GW at 900 eV": -1.1}}, {"distance_Å": 1.8, "all_electrons_eV": 5.449, "VASP_eV": {"S and Xe at 400 eV": 6.214, "S_h and Xe_sv_GW at 900 eV": 5.361}, "error_in_%": {"S and Xe at 400 eV": 14.0, "S_h and Xe_sv_GW at 900 eV": -1.6}}, {"distance_Å": 2.0, "all_electrons_eV": 1.78, "VASP_eV": {"S and Xe at 400 eV": 2.158, "S_h and Xe_sv_GW at 900 eV": 1.736}}, {"distance_Å": 2.2, "all_electrons_eV": 0.459, "VASP_eV": {"S and Xe at 400 eV": 0.645, "S_h and Xe_sv_GW at 900 eV": 0.432}}]}, "run_times": ["a free atom's levels in PySCF, in r²SCAN and then Hartree–Fock, to choose its frozen core, 2 runs (1 atoms): 3 to 4 s each on 16 vCPUs (AMD EPYC).", "all-electron runs of a free atom in PySCF: a search of its configurations in r²SCAN, and then LDA, PBE0, ωB97M-V, Hartree–Fock, MP2 and CCSD(T), 2 runs (1 atoms): 8 to 33 s each on 16 vCPUs (AMD EPYC, Intel Xeon).", "all-electron runs of the pair at each distance in PySCF: a search of its configurations in r²SCAN, and then LDA, PBE0, ωB97M-V, Hartree–Fock, MP2 and CCSD(T) (2 atoms): 1,565 s on 32 vCPUs (AMD EPYC).", "a search of the pair's configurations, in all-electron Hartree–Fock in PySCF (2 atoms): 443 s on 16 vCPUs (AMD EPYC).", "all-electron r²SCAN single points without spin in PySCF, of the pair and its atoms (2 atoms): 79 s on 16 vCPUs (AMD EPYC)."]}